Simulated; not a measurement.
{"material": "amorphous SiO₂/largely crystalline HfO₂ with an oxide layer of 75% Sc and 25% Ge", "family": "dipole layers between amorphous silica and largely crystalline hafnia", "design": {"dopant": "Ge", "codopant": "Sc", "share": 75}, "added_cations_1e14_per_cm2": {"Ge": 1.81, "Sc": 5.44}, "method": "Learned potentials made this structure. NEP89 quenched the two films, and PET-MAD relaxed them, and then, with every mass set to 25 u, melted the middle of the stack at 5000 K, held it at 3200 K for 4.5 ps, cooled it to 1400 K in 9 ps and then to 100 K, and relaxed it. r²SCAN at 500 eV (PAW, Γ point, dipole correction) then relaxed it for up to 12 steps, towards 0.12 eV/Å. Atoms tagged 0 stayed where the potentials put them, and those tagged 2 moved as one body. The undoped stacks' and crystalline oxides' values were calculated beforehand in the DFT code, with the same PAW files. A threshold shift is the vacuum step of a blank, which is the same stack with a layer of HfO₂, less this stack's.", "check_against_measurements": "This method missed its check: for six elements, differences between mean shifts were 0.32 V off, where 0.25 was allowed and predicting no change gives 0.44. That supports a large change's direction, and not its size. The other quantities are unchecked. No measured shift was compared for Ge. Measured with Sc alone, in other stacks: −0.05 V for a whole film of its oxide, with fixed charge taken out (Adachi et al., ECS Transactions 11(4), 157, 2007).", "limits": "There is no silicon channel, gate metal or fixed charge, and the layer was put at the interface by hand. The potentials have no explicit long-range electrostatics. PET-MAD's energies favour large dipoles more than r²SCAN's do, so it probably exaggerates differences between layers. The slab's free faces can set its gap. The melt's height is fixed by an assumed volume for each oxide, which the added thickness mostly repeats.", "note": "This is one small glass. Its step scatters from glass to glass by 0.6 to 1.2 V, depending on the layer, so only the mean of many is a prediction. A state's shares are as the DFT code divides it among the atoms, and another division would give other shares.", "zero_of_the_shifts": "The blank only adds HfO₂ to HfO₂, which should shift nothing, yet its vacuum step lies 0.26 ± 0.05 V from that of the stack with no layer, for an unknown cause. So the zero of these shifts is unsure by about that much, and those from the blank were mostly more negative than the measured ones. This layer's mean shift is negative from the blank and positive from the stack with no layer, so the calculation doesn't show which way it moves a threshold.", "threshold_shift_of_all_cells_V": {"mean": -0.05, "standard_error": 0.074, "cells": 128, "mean_from_the_stack_with_no_layer": 0.215}, "r2SCAN": {"vacuum_step_hafnia_less_silica_eV": -2.092, "slab_gap_eV": 4.272, "highest_filled_state_shares": {"O": 0.95, "Si": 0.03, "Hf": 0.0, "Sc": 0.02, "Ge": 0.0}, "lowest_empty_state_shares": {"O": 0.44, "Si": 0.01, "Hf": 0.22, "Sc": 0.16, "Ge": 0.16}, "threshold_shift_V": 0.148, "largest_force_left_eV_per_angstrom": 0.057, "dopants": {"Ge": {"effective_coordination_number": 3.97, "oxygen_bond_angstrom": 1.767, "share_of_its_oxygens_on_Si": 0.12, "share_of_its_oxygens_on_Hf": 0.75}, "Sc": {"effective_coordination_number": 4.61, "oxygen_bond_angstrom": 2.057, "share_of_its_oxygens_on_Si": 0.43, "share_of_its_oxygens_on_Hf": 0.57}}, "Si_O_Si_bridges": 39, "oxygens_on_one_Si": 18, "O_O_bonds": 0}, "structure_from_the_learned_potentials": {"cell_angstrom": [10.5, 10.5, 29.0], "elements": "O O O O O Si Si O Si Si Si Si O O O O O O Si O O O Si O Si Si O Si Si O O O O O O Si O O O O Si O O O O Si Si Si O O O Si Si Si O O O O O O O Si O O O Si O O Si Si O O Hf Hf O Hf Hf O Hf O O O O O Hf O O O O Hf O O Hf Hf Hf Hf Hf O Hf O O Hf Hf O O O O O O O O Hf O O Hf O Hf O O O O O Hf O O Hf O O O O O Hf O O O O Hf O Hf O O O Hf O Sc Ge O O O O O O O O Sc O Sc Sc Ge O Sc O O O Sc", "tags": "111000101010110100111100010011000101110011101011010100111101110001110000212121122211121111122121111122212111222222222221211111122122211121121222111111111111111111111", "positions_angstrom": [[7.305, 0.699, 9.774], [0.349, 6.128, 11.293], [7.638, 10.206, 18.359], [3.056, 2.138, 5.342], [9.836, 2.84, 7.635], [6.588, 8.017, 8.592], [7.773, 4.98, 16.56], [6.633, 6.939, 7.388], [2.891, 8.253, 9.407], [5.746, 5.693, 6.9], [6.404, 3.353, 12.854], [9.728, 3.36, 6.081], [0.186, 8.458, 12.612], [0.952, 1.186, 19.198], [7.892, 8.933, 8.437], [1.465, 8.215, 10.199], [4.562, 0.267, 6.51], [6.863, 2.815, 7.575], [8.202, 7.9, 10.729], [3.467, 9.374, 12.645], [6.071, 3.028, 14.412], [6.666, 7.689, 10.183], [1.737, 2.535, 6.176], [1.404, 1.349, 7.252], [3.181, 6.99, 6.755], [10.079, 5.642, 9.912], [0.522, 5.616, 8.584], [4.098, 9.515, 7.376], [9.319, 8.086, 13.463], [5.605, 10.14, 13.746], [2.936, 9.624, 8.528], [5.341, 8.984, 8.265], [10.031, 4.957, 6.206], [8.96, 9.364, 10.539], [1.696, 6.51, 6.354], [1.064, 7.537, 11.628], [4.032, 8.09, 10.528], [4.892, 6.882, 12.732], [3.284, 7.019, 8.39], [5.412, 4.876, 8.261], [5.586, 9.214, 15.061], [0.562, 1.699, 9.742], [8.932, 6.758, 9.812], [1.871, 3.975, 6.944], [3.44, 1.285, 13.485], [6.883, 3.196, 5.98], [3.859, 7.903, 12.12], [2.844, 1.252, 15.031], [3.531, 8.483, 6.253], [2.354, 4.013, 19.985], [0.426, 2.668, 5.22], [4.409, 0.176, 12.776], [5.512, 3.273, 8.375], [0.095, 1.511, 8.208], [9.67, 4.161, 10.317], [6.479, 7.855, 15.278], [2.324, 10.326, 15.464], [0.632, 6.46, 17.711], [6.562, 4.777, 5.851], [5.043, 0.609, 11.359], [7.47, 4.569, 12.779], [8.464, 10.202, 9.215], [9.449, 0.382, 8.11], [4.343, 6.039, 6.175], [8.344, 2.953, 5.372], [6.276, 1.492, 10.733], [5.595, 2.654, 9.838], [7.054, 2.096, 12.027], [0.892, 5.282, 7.046], [4.426, 1.811, 6.133], [4.299, 2.592, 7.556], [5.72, 2.302, 5.285], [7.546, 1.754, 23.35], [0.35, 3.087, 19.667], [2.293, 0.61, 23.769], [0.177, 7.791, 19.407], [4.046, 1.76, 23.35], [4.474, 6.347, 18.742], [9.668, 0.207, 18.323], [2.29, 5.864, 23.777], [0.543, 3.014, 21.771], [9.293, 8.304, 23.719], [3.908, 3.934, 17.73], [6.698, 7.704, 17.931], [4.295, 3.026, 19.496], [5.798, 0.61, 23.773], [8.675, 6.362, 16.472], [0.819, 7.799, 15.44], [9.432, 8.614, 17.847], [7.566, 3.209, 19.609], [5.085, 3.798, 12.093], [0.541, 5.539, 21.963], [4.041, 7.014, 23.347], [2.362, 8.583, 16.341], [9.294, 9.671, 22.24], [4.744, 3.636, 15.735], [7.716, 8.43, 19.545], [5.79, 4.195, 20.159], [9.134, 4.68, 13.676], [6.026, 1.962, 18.947], [9.291, 5.862, 23.78], [0.543, 1.757, 23.35], [5.795, 9.675, 22.244], [3.558, 4.512, 14.45], [5.793, 5.866, 23.776], [2.428, 9.45, 20.174], [8.196, 7.721, 12.327], [0.836, 3.803, 17.846], [7.546, 0.289, 21.952], [5.793, 3.052, 23.724], [9.294, 3.048, 23.732], [2.292, 9.678, 22.241], [2.29, 8.305, 23.713], [0.542, 8.265, 21.76], [7.544, 7.011, 23.349], [0.542, 0.292, 21.954], [9.293, 4.421, 22.258], [7.553, 3.012, 21.771], [5.79, 8.306, 23.719], [4.184, 8.435, 15.393], [4.044, 8.266, 21.761], [6.153, 5.257, 16.26], [2.413, 5.428, 18.238], [2.112, 6.89, 19.652], [8.526, 3.982, 15.472], [3.937, 7.96, 19.721], [9.039, 6.933, 19.836], [7.548, 8.261, 21.763], [4.042, 5.538, 21.964], [3.94, 8.943, 17.937], [4.047, 0.292, 21.957], [5.793, 4.426, 22.255], [2.295, 3.051, 23.724], [9.094, 1.888, 19.358], [9.321, 4.249, 20.192], [3.104, 6.532, 16.651], [0.542, 7.013, 23.346], [3.706, 1.089, 18.826], [5.138, 7.034, 16.829], [9.292, 0.605, 23.77], [9.486, 9.511, 20.143], [7.545, 5.538, 21.963], [2.29, 4.424, 22.253], [4.045, 3.014, 21.768], [5.626, 0.059, 18.245], [10.441, 6.429, 16.022], [1.26, 9.544, 17.889], [2.189, 4.025, 11.997], [7.837, 4.179, 17.92], [8.869, 9.027, 14.658], [0.466, 4.867, 15.272], [4.029, 1.81, 15.972], [1.595, 2.317, 15.12], [2.449, 7.034, 12.349], [10.444, 2.938, 16.265], [5.718, 9.231, 20.026], [0.573, 3.086, 11.099], [7.944, 8.761, 16.428], [2.286, 0.11, 18.889], [9.597, 6.565, 14.058], [3.874, 5.156, 12.468], [10.362, 3.285, 13.057], [9.751, 1.21, 16.66], [6.13, 10.11, 16.302], [1.678, 3.894, 13.896]]}, "structure_after_r2SCAN": {"cell_angstrom": [10.5, 10.5, 29.0], "elements": "O O O O O Si Si O Si Si Si Si O O O O O O Si O O O Si O Si Si O Si Si O O O O O O Si O O O O Si O O O O Si Si Si O O O Si Si Si O O O O O O O Si O O O Si O O Si Si O O Hf Hf O Hf Hf O Hf O O O O O Hf O O O O Hf O O Hf Hf Hf Hf Hf O Hf O O Hf Hf O O O O O O O O Hf O O Hf O Hf O O O O O Hf O O Hf O O O O O Hf O O O O Hf O Hf O O O Hf O Sc Ge O O O O O O O O Sc O Sc Sc Ge O Sc O O O Sc", "tags": "111000101010110100111100010011000101110011101011010100111101110001110000212121122211121111122121111122212111222222222221211111122122211121121222111111111111111111111", "positions_angstrom": [[7.318, 0.705, 9.709], [0.608, 5.987, 11.267], [8.295, 9.935, 18.48], [3.056, 2.138, 5.342], [9.836, 2.84, 7.635], [6.588, 8.017, 8.592], [8.325, 4.718, 16.675], [6.633, 6.939, 7.388], [2.951, 8.259, 9.412], [5.746, 5.693, 6.9], [6.746, 3.353, 12.848], [9.728, 3.36, 6.081], [0.368, 8.356, 12.574], [1.65, 0.878, 19.294], [7.892, 8.933, 8.437], [1.552, 8.168, 10.216], [4.562, 0.267, 6.51], [6.863, 2.815, 7.575], [8.263, 7.893, 10.797], [3.776, 9.29, 12.779], [6.418, 2.915, 14.388], [6.743, 7.666, 10.188], [1.737, 2.535, 6.176], [1.404, 1.349, 7.252], [3.181, 6.99, 6.755], [10.168, 5.592, 9.966], [0.522, 5.616, 8.584], [4.098, 9.515, 7.376], [9.563, 7.921, 13.474], [5.971, 9.992, 13.872], [2.936, 9.624, 8.528], [5.341, 8.984, 8.265], [10.031, 4.957, 6.206], [8.963, 9.376, 10.553], [1.696, 6.51, 6.354], [1.253, 7.422, 11.623], [4.115, 8.158, 10.516], [5.122, 6.857, 12.672], [3.284, 7.019, 8.39], [5.412, 4.876, 8.261], [6.09, 9.019, 15.152], [0.608, 1.704, 9.725], [9.054, 6.74, 9.961], [1.871, 3.975, 6.944], [3.793, 1.146, 13.695], [6.883, 3.196, 5.98], [4.059, 7.866, 12.097], [3.281, 1.06, 15.265], [3.531, 8.483, 6.253], [3.046, 3.706, 20.129], [0.426, 2.668, 5.22], [4.752, 0.06, 12.933], [5.512, 3.273, 8.375], [0.095, 1.511, 8.208], [9.791, 4.105, 10.383], [7.007, 7.662, 15.369], [2.893, 10.111, 15.775], [1.297, 6.214, 17.809], [6.562, 4.777, 5.851], [5.281, 0.591, 11.514], [7.889, 4.487, 12.909], [8.476, 10.19, 9.213], [9.449, 0.382, 8.11], [4.343, 6.039, 6.175], [8.344, 2.953, 5.372], [6.379, 1.52, 10.725], [5.581, 2.628, 9.843], [7.298, 2.135, 11.913], [0.892, 5.282, 7.046], [4.426, 1.811, 6.133], [4.299, 2.592, 7.556], [5.72, 2.302, 5.285], [8.265, 1.426, 23.489], [1.057, 2.776, 19.802], [3.012, 0.283, 23.909], [0.864, 7.509, 19.536], [4.764, 1.433, 23.489], [5.147, 6.068, 18.865], [10.337, -0.085, 18.449], [3.009, 5.536, 23.917], [1.262, 2.686, 21.91], [10.012, 7.976, 23.858], [4.557, 3.677, 17.887], [7.346, 7.458, 18.027], [4.998, 2.738, 19.613], [6.517, 0.282, 23.912], [9.26, 6.086, 16.548], [1.378, 7.504, 15.5], [10.039, 8.336, 17.95], [8.268, 2.935, 19.738], [5.452, 3.911, 12.128], [1.259, 5.211, 22.102], [4.76, 6.686, 23.486], [2.915, 8.264, 16.459], [10.012, 9.344, 22.38], [5.18, 3.522, 15.771], [8.404, 8.128, 19.64], [6.493, 3.9, 20.297], [9.563, 4.501, 13.787], [6.719, 1.679, 19.089], [10.01, 5.534, 23.919], [1.261, 1.429, 23.49], [6.513, 9.347, 22.384], [3.9, 4.315, 14.519], [6.512, 5.538, 23.916], [3.141, 9.162, 20.318], [8.33, 7.729, 12.406], [1.462, 3.551, 17.987], [8.264, -0.039, 22.091], [6.511, 2.724, 23.864], [10.013, 2.721, 23.872], [3.011, 9.35, 22.38], [3.009, 7.977, 23.852], [1.261, 7.937, 21.9], [8.262, 6.683, 23.489], [1.261, -0.036, 22.094], [10.012, 4.093, 22.397], [8.271, 2.684, 21.91], [6.508, 7.979, 23.858], [4.71, 8.207, 15.506], [4.763, 7.938, 21.9], [6.714, 5.02, 16.4], [3.074, 5.126, 18.377], [2.782, 6.595, 19.781], [8.992, 3.696, 15.57], [4.618, 7.655, 19.864], [9.725, 6.638, 19.933], [8.267, 7.933, 21.902], [4.761, 5.21, 22.103], [4.585, 8.619, 18.066], [4.765, -0.036, 22.096], [6.512, 4.098, 22.394], [3.014, 2.724, 23.864], [9.788, 1.598, 19.495], [10.031, 3.939, 20.329], [3.747, 6.216, 16.762], [1.26, 6.685, 23.486], [4.394, 0.778, 18.961], [5.742, 6.845, 16.959], [10.011, 0.278, 23.91], [10.182, 9.208, 20.265], [8.264, 5.21, 22.103], [3.009, 4.097, 22.393], [4.764, 2.686, 21.907], [6.298, -0.222, 18.395], [11.031, 6.156, 16.173], [1.893, 9.174, 18.089], [2.514, 3.907, 12.038], [8.511, 3.927, 18.039], [9.302, 8.852, 14.74], [0.919, 4.628, 15.313], [4.479, 1.717, 16.113], [1.983, 2.055, 15.312], [2.661, 6.986, 12.336], [10.891, 2.725, 16.443], [6.411, 8.918, 20.161], [0.802, 3.088, 11.073], [8.512, 8.561, 16.53], [2.977, -0.215, 19.001], [9.938, 6.403, 13.978], [4.112, 5.118, 12.569], [10.741, 3.1, 13.07], [10.337, 0.942, 16.811], [6.669, 9.883, 16.414], [2.084, 3.515, 13.91]]}, "run_times": ["melt and quench of 2 cells with the learned potential PET-MAD, 64 runs (165 atoms): 1,991 to 5,880 s each on 4 vCPUs (AMD EPYC, Intel Xeon).", "r²SCAN relaxation, 128 runs (165 atoms): 129 to 1,307 s each on 16 vCPUs (AMD EPYC, Intel Xeon).", "HSE06 single point, 4 runs (165 atoms): 437 to 1,139 s each on 16 vCPUs (AMD EPYC, Intel Xeon)."]}